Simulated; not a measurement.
{"subject": "Segregation of H to the coincidence interface of Ir(111) with Ti(0001)", "series": ["Guests at the coincidence interface of Ir(111) with Ti(0001), in which the guest changes", "H at the interfaces of Ir (fcc), in which the other material or the faces that meet changes"], "method": "Plane-wave PAW r²SCAN, at a cutoff of 570 eV, with no spin–orbit coupling, zero-point energy or entropy. The periodic cell has 148 sites and one guest for every 1.02 nm² of the interface, 10.9 Å from its images. Its size is fixed, and its second interface, whose atoms are held, is 13.3 Å away across the Ir. The learned potential PET-MAD proposed forms at the interface from 72 starts. r²SCAN relaxed 7 of those forms, mostly the likeliest to be lowest. The perfect crystal, in a cell of 108 sites, was searched likewise. The starts had the guest both on sites and in holes, and an atom that it replaces goes to the perfect crystal. A guest beside a vacancy wasn't tried, and a large one may lie lower there. Nor was it tried on the sites of the Ti or inside that, where it may lie lower. Relaxations ran to 0.015 eV/Å, looser than the program's default, on 4 k-points with a Gaussian smearing of 0.25 eV. Each energy is a single point on 25 k-points, at a smearing of 0.15 eV, with a search for lower electronic states, extrapolated to no smearing. In those the program solves a few k-points and interpolates to the rest, which isn't its default, and the search's trials take a coarser mesh. The other cells' meshes are about as dense. The other methods are such single points on r²SCAN's lowest structures, scaled to their own volume of Ir: PBEsol (480 eV, lengths × 0.9959) and RPBE (480 eV, lengths × 1.011). Neighbours are an element's atoms up to 1.25 times as far as its nearest. A Bader charge is left out where the program warned that the basins are ill-defined. A segregation energy is a form's energy less that of the guest's lowest form in the perfect crystal, so a negative one means that the interface binds it. Whether the guest would dissolve or precipitate isn't tested.", "known_errors": "In our tests on 6 cases at interfaces, twice the area moved the lowest segregation energy by 0.04 eV on average (8% of the mean size, and at most 0.11 eV), and the change in the work of separation by 0.07 eV on average (8% of the mean size, and at most 0.18 eV). Harder searches on other potentials found a form over 0.05 eV lower, in the bulk or at the interface, in none of 20 random cases, and on the faces in 4 of 20. None of those tests had a compound wire or SiO2. ", "lab_check": "Too few measurements could be compared to pass or fail our segregation energies at interfaces. Against the only one, a loosely measured enthalpy at Al's interface with Al₂O₃, r²SCAN bound the guest too weakly, by 57% of the measured size.", "clean_interface": {"method": "r²SCAN", "surface_cells_of_wire_and_partner": [16, 13], "angle_between_their_shortest_lattice_vectors_deg": 13.9, "wire_strain_percent": 0, "partner_principal_strains_percent": [2.7, 2.7], "wire_thickness_A": 13.3, "partner_thickness_A": 9.0, "wire_atoms_in_a_full_layer": 16, "wire_atoms_added_at_the_interface": 0, "wires_outer_layers": [{"atoms": 16, "spacing_from_the_partners_first_layer_A": 2.14}], "pairs_across_the_interface": {"Ir-Ti": {"shortest_A": 2.37, "within_3.61_A": {"pairs_per_nm2": 46.9, "mean_A": 2.82}}}, "work_of_separation_J_m2": 5.67, "work_of_parting_one_layer_within_the_wire_J_m2": 3.47, "found_by": "learned potentials' searches over translations and the number of the wire's atoms, with the lowest forms relaxed in r²SCAN. The orientation and termination were chosen, and the interface was kept sharp."}, "doubts": ["Some of these results are doubtful; see the notes after them."], "in_the_perfect_crystal": [{"form": "interstitial", "r²SCAN": {"nearest_site_of_the_clean_cell_A": 1.92, "guest_to_neighbours_A": {"Ir": [1.96, 1.96, 1.97, 1.97, 1.97, 1.97]}, "guest_Voronoi_volume_A3": 7.6, "largest_move_of_the_host_A": 0.05, "guest_Bader_charge_e": -0.02, "guest_Hirshfeld_moment_muB": 0.0}, "PBEsol": {"guest_Hirshfeld_moment_muB": 0.0}, "RPBE": {"guest_Hirshfeld_moment_muB": 0.0}}, {"form": "interstitial", "r²SCAN": {"nearest_site_of_the_clean_cell_A": 1.66, "guest_to_neighbours_A": {"Ir": [1.77, 1.77, 1.77, 1.77]}, "guest_Voronoi_volume_A3": 8.7, "largest_move_of_the_host_A": 0.1, "guest_Bader_charge_e": -0.19, "guest_Hirshfeld_moment_muB": 0.0, "above_the_lowest_eV": 0.16}}], "at_the_interface": [{"form": "interstitial, 1.5 Å from the plane, towards the Ti", "such_places_per_nm2": 0.98, "r²SCAN": {"nearest_site_of_the_clean_cell_A": 1.8, "guest_to_neighbours_A": {"Ti": [1.85, 1.94, 1.94, 1.94]}, "guest_Voronoi_volume_A3": 10.8, "largest_move_of_the_host_A": 0.05, "guest_Hirshfeld_moment_muB": 0.0, "segregation_energy_eV": -1.9}, "PBEsol": {"guest_Hirshfeld_moment_muB": 0.0}, "RPBE": {"guest_Hirshfeld_moment_muB": 0.0}}, {"form": "interstitial, 1.6 Å from the plane, towards the Ti", "such_places_per_nm2": 2.93, "r²SCAN": {"nearest_site_of_the_clean_cell_A": 1.73, "guest_to_neighbours_A": {"Ti": [1.83, 1.85, 1.87, 1.88]}, "guest_Voronoi_volume_A3": 10.0, "largest_move_of_the_host_A": 0.1, "guest_Hirshfeld_moment_muB": 0.0, "segregation_energy_eV": -1.8}}, {"form": "interstitial, 1.6 Å from the plane, towards the Ti", "such_places_per_nm2": 2.93, "r²SCAN": {"nearest_site_of_the_clean_cell_A": 1.77, "guest_to_neighbours_A": {"Ti": [1.84, 1.87, 1.89, 1.89]}, "guest_Voronoi_volume_A3": 10.2, "largest_move_of_the_host_A": 0.1, "guest_Hirshfeld_moment_muB": 0.0, "segregation_energy_eV": -1.77}}, {"form": "interstitial, 1.6 Å from the plane, towards the Ti", "such_places_per_nm2": 2.93, "r²SCAN": {"nearest_site_of_the_clean_cell_A": 1.75, "guest_to_neighbours_A": {"Ti": [1.83, 1.83, 1.89, 1.89]}, "guest_Voronoi_volume_A3": 10.0, "largest_move_of_the_host_A": 0.1, "guest_Hirshfeld_moment_muB": 0.0, "segregation_energy_eV": -1.67}}, {"form": "interstitial, 1.6 Å from the plane, towards the Ti", "such_places_per_nm2": 2.93, "r²SCAN": {"nearest_site_of_the_clean_cell_A": 1.74, "guest_to_neighbours_A": {"Ti": [1.83, 1.86, 1.87, 1.87]}, "guest_Voronoi_volume_A3": 9.9, "largest_move_of_the_host_A": 0.12, "guest_Hirshfeld_moment_muB": 0.0, "segregation_energy_eV": -1.64}}, {"form": "interstitial, 0.6 Å from the plane, towards the Ti", "such_places_per_nm2": 0.98, "r²SCAN": {"nearest_site_of_the_clean_cell_A": 1.6, "guest_to_neighbours_A": {"Ir": [1.69], "Ti": [1.87, 1.87, 1.87]}, "guest_Voronoi_volume_A3": 9.5, "largest_move_of_the_host_A": 0.11, "guest_Hirshfeld_moment_muB": 0.0, "segregation_energy_eV": -0.97}}], "lowest_form": {"segregation_energy_eV": {"r²SCAN": -1.9, "PBEsol": -1.72, "RPBE": -1.69}, "agreement": "The methods agree on the sign. In r²SCAN, PBEsol and RPBE the interface binds the guest. They span 0.21 eV, or 11% of the largest."}, "cohesion": {"method": "The cell is parted between its two materials by 13 Å of vacuum, with a dipole correction, and relaxed. The change in the work of separation is the guest's energy on the faces less that in its lowest form at the interface (Rice and Wang's measure), so a positive one strengthens it and a negative one embrittles it. This is ideal brittle parting, with no plasticity, and it matters only as far as the guest gathers there. r²SCAN relaxed 5 forms on the faces, all but one from the potential. The two materials stay joined at the cell's second interface.", "lab_check": "This sort missed its lab check, of the sign of a guest's effect on adhesion. With the guest in the lowest form that counted on either face, r²SCAN (in some cases r²SCAN+rVV10) had the right sign in 12 of 13 cases where it lowers a measured adhesion, and in 6 of 11 where it raises one (3 of 11 before we found values on oxides' faces unsound, and stopped counting them). With the guest kept on the wire's face those were 9 of 13 and 9 of 11. Most of the measurements are loose, and a bare face can be far more reactive than a real one.", "doubts": ["Some of these results are doubtful; see the notes after them."], "with_the_guest_on_the_face_of_the_wire": {"form": "added, 1.7 Å beyond the outermost plane of the face of Ir", "r²SCAN": {"guest_to_neighbours_A": {"Ir": [1.58]}, "largest_move_of_the_host_A": 0.1, "guest_Bader_charge_e": -0.06, "guest_Hirshfeld_moment_muB": 0.0, "change_in_work_function_eV": -0.01, "segregation_energy_eV": -1.64}, "PBEsol": {"guest_Hirshfeld_moment_muB": 0.0}, "RPBE": {"guest_Hirshfeld_moment_muB": 0.0}, "change_in_work_of_separation_eV_per_guest": {"r²SCAN": 0.27, "PBEsol": 0.27, "RPBE": 0.2}, "at_this_coverage": {"r²SCAN": {"J_m2": 0.04, "percent_of_the_clean_work": 0.7}}, "agreement": "The methods agree on the sign. In r²SCAN, PBEsol and RPBE it raises the work of this parting, which isn't the easiest. They span 0.07 eV, or 26% of the largest."}, "with_the_guest_on_the_face_of_the_other_material": {"form": "added, 1.0 Å beyond the outermost plane of the face of Ti", "r²SCAN": {"guest_to_neighbours_A": {"Ti": [1.98, 1.98, 1.98]}, "largest_move_of_the_host_A": 0.06, "guest_Hirshfeld_moment_muB": 0.05, "change_in_work_function_eV": 0.02, "segregation_energy_eV": -2.23}, "PBEsol": {"guest_Hirshfeld_moment_muB": 0.03}, "RPBE": {"guest_Hirshfeld_moment_muB": 0.04}, "change_in_work_of_separation_eV_per_guest": {"r²SCAN": -0.32, "PBEsol": -0.29, "RPBE": -0.38}, "at_this_coverage": {"r²SCAN": {"J_m2": -0.05, "percent_of_the_clean_work": -0.9}}, "agreement": "The methods agree on the sign. In r²SCAN, PBEsol and RPBE it lowers the work of separation of the interface. They span 0.09 eV, or 24% of the largest."}, "notes_on_the_results": {"doubts": ["In r²SCAN, PBEsol and RPBE, on the faces, the cell without the guest is magnetic, and the guest can change its moments.", "The clean Ir parts more easily within itself, so this isn't where the joint would break, and its own atoms may also gain by staying on the other face."]}}, "structure": {"about": "The lowest form at the interface, relaxed in r²SCAN, in Å, from the guest outwards. The interface is normal to z.", "cell": [[10.875, 0.0, 0.0], [-5.437, 9.418, 0.0], [-5.437, 3.139, 22.324]], "atoms": "H 0.00 0.00 0.00; Ti 0.00 0.00 1.85; Ti -0.67 1.77 -0.42; Ti -1.19 -1.47 -0.42; Ti 1.87 -0.30 -0.42; Ir 1.29 -0.85 -2.65; Ir -1.39 -0.70 -2.66; Ir 0.08 1.55 -2.66; Ti 1.00 -3.31 -0.42; Ti -3.37 0.79 -0.42; Ti 2.37 2.52 -0.42; Ti 0.80 2.88 1.85; Ti -2.89 -0.74 1.85; Ti 2.09 -2.13 1.85; Ti -0.86 -2.98 1.88; Ti 3.01 0.75 1.88; Ti -2.15 2.23 1.88; Ir 2.76 1.50 -2.57; Ir -0.09 -3.15 -2.57; Ir -2.69 1.65 -2.57; Ti 1.70 -0.45 4.12; Ti -0.47 1.70 4.12; Ti -1.24 -1.25 4.12; Ti 0.29 4.61 -0.40; Ti -4.14 -2.06 -0.40; Ti 3.85 -2.56 -0.40; Ti 4.72 0.29 -0.42; Ti -2.10 -4.23 -0.42; Ti -2.61 3.94 -0.43; Ir 4.00 -0.85 -2.52; Ir -2.74 -3.04 -2.52; Ir -1.27 3.89 -2.52; Ir 0.00 0.00 -4.88; Ir 2.68 -3.21 -2.53; Ir 1.44 3.93 -2.53; Ir -4.13 -0.72 -2.53; Ti 0.84 -3.30 4.15; Ti 2.43 2.39 4.15; Ti -3.29 0.92 4.15; Ti -4.97 1.46 1.91; Ir 2.71 -0.04 -4.85; Ir -1.40 -2.33 -4.85; Ir -1.32 2.37 -4.85; Ir 1.34 -2.39 -4.85; Ir 1.40 2.36 -4.85; Ti 5.06 -1.42 1.85; Ir -2.75 0.03 -4.85; Ti 3.76 -2.60 4.18; Ti 0.37 4.56 4.18; Ir -5.43 1.60 -2.53; Ti -4.14 -1.96 4.18; Ir -4.12 3.92 -2.52; Ti -2.56 3.89 4.18; Ti 4.14 -4.32 1.85; Ti -5.43 3.14 -0.36; Ti -4.21 4.38 1.91; Ti 0.00 0.00 6.39; Ir -0.03 -4.71 -4.82; Ir 4.09 2.34 -4.82; Ir -4.07 2.38 -4.82; Ir 4.07 -2.37 -4.82; Ir 5.43 -3.14 -2.51; Ti 2.10 -2.06 6.45; Ti 0.73 2.85 6.45; Ti -2.84 -0.79 6.45; Ti 3.07 0.62 6.44; Ti -1.01 -2.97 6.44; Ti -2.08 2.36 6.44; Ir 1.36 0.79 -7.05; Ir -0.01 -1.57 -7.05; Ir -1.37 0.80 -7.05; Ir 5.42 -0.01 -4.82; Ir 2.73 -4.71 -4.82; Ti -6.23 0.28 4.18; Ti -5.44 3.14 4.22; Ir 2.71 -1.59 -7.04; Ir 0.01 3.15 -7.04; Ir -2.74 -1.56 -7.04; Ti -4.78 1.41 6.44; Ir 4.07 0.78 -7.05; Ir -1.37 -3.92 -7.05; Ir -2.72 3.14 -7.05; Ir 1.35 -3.94 -7.05; Ir 2.73 3.15 -7.05; Ir -4.09 0.80 -7.05; Ti -7.12 3.58 1.91; Ir -6.78 3.90 -2.52; Ti 7.11 -3.67 1.85; Ti 5.15 -1.47 6.43; Ti -3.85 -3.73 6.43; Ti -1.31 5.20 6.43; Ir 6.78 -2.34 -4.82; Ir 5.45 -4.70 -4.82; Ir 1.33 -0.75 8.55; Ir -1.33 -0.78 8.55; Ir -0.02 1.54 8.55; Ti -4.27 4.58 6.44; Ir 5.42 -1.57 -7.04; Ir 4.08 -3.93 -7.04; Ir 0.08 -3.13 8.59; Ir 2.66 1.64 8.59; Ir -2.76 1.49 8.59; Ir 1.36 -0.79 -9.25; Ir 0.00 1.58 -9.25; Ir -1.37 -0.78 -9.25; Ir -5.44 3.14 -7.05; Ir 3.99 -0.79 8.55; Ir -2.69 -3.06 8.55; Ir -1.32 3.86 8.55; Ir 2.73 -3.23 8.55; Ir 1.43 3.99 8.55; Ir -4.17 -0.75 8.55; Ir 2.73 1.56 -9.26; Ir -0.02 -3.14 -9.26; Ir -2.72 1.59 -9.26; Ti -7.53 5.26 4.18; Ir 2.71 -3.14 -9.25; Ir 4.09 -0.79 -9.26; Ti -7.27 3.43 6.44; Ir -4.06 3.83 8.67; Ir -5.53 1.60 8.67; Ir 6.80 -3.91 -7.04; Ir 8.15 -4.69 -4.82; Ir 5.43 -3.14 8.53; Ir 1.35 -5.48 -9.26; Ir 5.44 1.57 -9.26; Ir 0.02 -1.57 10.84; Ir 1.34 0.81 10.84; Ir -1.38 0.77 10.85; Ir 5.43 -3.14 -9.25; Ir 2.72 -1.59 10.85; Ir 0.01 3.15 10.85; Ir -2.74 -1.56 10.85; Ir 4.08 -5.48 -9.26; Ir 6.79 -0.78 -9.26; Ir -2.69 3.11 10.87; Ir -4.12 0.77 10.87; Ir -6.73 3.99 8.67; Ir -1.35 5.49 10.85; Ir -5.46 -1.58 10.85; Ir -5.44 3.14 10.90; Ir 8.14 -3.14 -9.26; Ir 6.79 -5.49 -9.26; Ir -4.05 5.47 10.87; Ir -6.84 0.78 10.87; Ir -8.15 3.18 10.87; Ir -6.79 5.54 10.87; Ir 9.51 -5.50 -9.26; Ir -9.52 5.52 10.85"}, "notes_on_the_results": {"doubts": ["Some forms at the interface were set aside, since their host stayed below the clean cell's energy without the guest. So that cell isn't its own lowest form."]}, "run_times": ["relaxations with the learned potential PET-MAD, which propose the guest's sites, 4 runs (108 to 148 atoms): 157 to 412 s each on 16 vCPUs (AMD EPYC).", "r²SCAN relaxation, 4 runs (108 to 109 atoms): 135 to 342 s each on 8 vCPUs (AMD EPYC).", "r²SCAN single point, with a search for lower electronic states, in the DFT code (108 atoms): 302 s on 16 vCPUs (AMD EPYC).", "r²SCAN single point, with a search for lower electronic states, in the DFT code, 3 runs (109 to 149 atoms): 42 to 93 s each on one H100.", "PBEsol stresses of the perfect crystal, for its lattice, in the DFT code (1 atoms): 5 s on 16 vCPUs (AMD EPYC).", "PBEsol single point, with a search for lower electronic states, in the DFT code, 7 runs (108 to 149 atoms): 21 to 68 s each on one H200.", "RPBE stresses of the perfect crystal, for its lattice, in the DFT code (1 atoms): 5 s on 16 vCPUs (AMD EPYC).", "RPBE single point, with a search for lower electronic states, in the DFT code, 2 runs (109 to 149 atoms): 26 to 41 s each on one H100.", "RPBE single point, with a search for lower electronic states, in the DFT code, 6 runs (108 to 149 atoms): 22 to 72 s each on one H200.", "r²SCAN relaxation, 8 runs (148 to 149 atoms): 15 to 33 s each on one H200.", "r²SCAN relaxation, 8 runs (148 to 149 atoms): 346 to 458 s each on 16 vCPUs (AMD EPYC).", "r²SCAN single point, with a search for lower electronic states, in the DFT code, 10 runs (148 to 149 atoms): 78 to 132 s each on one H200.", "r²SCAN relaxation (149 atoms): 39 s on one H100.", "PBEsol single point, with a search for lower electronic states, in the DFT code (149 atoms): 57 s on one H100."]}